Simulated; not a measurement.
{"formula": "C10H10F4N3NbO", "space_group": "Cc", "property": "orbital make-up of the electronic states", "method": {"name": "r²SCAN+rVV10, with Löwdin's projections of the states", "program": "our DFT code", "known_error": "In our tests on 61 crystals, our DFT code and VASP agreed within 0.05 eV on a centre and 1 point on a share nine times in ten, but another choice of orbitals often changes a share by 10 to 60% of itself, and typically moves a centre by 0.1 eV, or by 0.3 for an early metal's d and 0.7 for a metal's p."}, "notes": ["Our DFT code projects the states on free atoms' orbitals, made orthogonal by Löwdin's method, and our own script averages over energy, so counts and shares are approximate.", "A shell's centre is the mean energy of the middle 80% of its filled states, over all its element's atoms, and its marks are the means around their 10% and 90% points. Its count includes its share of the bonds, so a formally empty shell has one too.", "Energies are from the valence-band top, and states are counted down to −12 eV. A shell may have gaps between its marks, so its centre is a mean and needn't be a level. Weight in a distant band can pull a mark far out, and the centre too.", "The shares of the highest filled and the lowest empty state are means over any states that are degenerate with them. Those within 0.3 eV can differ, since a flatter band nearby can outweigh that state.", "The rest of the states lies in shells that aren't named, such as most elements' outer s, or in no orbital, as between the atoms. Most metals' empty p shells aren't projected on, so their neighbours' counts and shares take in part of that weight.", "The remaining notes are on the crystal's structure and ground state.", "The gap in r²SCAN+rVV10 is typically 20 to 30% too narrow, by our tests."], "caution": "Some of these results are doubtful; see the notes after them.", "structure": {"cell": {"a": 20.163, "b": 3.96, "c": 14.921, "beta": 108.6}, "sites": [["Nb", "4a", -0.0051, 0.1865, -0.0076], ["C", "4a", 0.101, 0.3873, 0.3101], ["C", "4a", 0.1161, 0.4246, 0.7413], ["C", "4a", 0.1554, 0.2746, 0.3884], ["C", "4a", 0.1864, 0.3555, 0.7535], ["C", "4a", 0.2233, 0.3501, 0.3929], ["C", "4a", 0.2664, 0.0663, 0.6836], ["C", "4a", 0.2746, 0.1288, 0.1093], ["C", "4a", 0.3412, 0.2119, 0.1099], ["C", "4a", 0.3895, 0.0806, 0.7556], ["C", "4a", 0.3998, 0.1081, 0.1843], ["O", "4a", 0.4955, 0.137, -0.0073], ["N", "4a", 0.2024, 0.1621, 0.6855], ["N", "4a", 0.2391, 0.4676, 0.8267], ["N", "4a", 0.3243, 0.1627, 0.754], ["H", "4a", 0.0475, 0.323, 0.3032], ["H", "4a", 0.0754, 0.33, 0.6799], ["H", "4a", 0.1442, 0.1249, 0.4425], ["H", "4a", 0.1608, 0.0689, 0.6321], ["H", "4a", 0.2283, 0.2092, 0.0532], ["H", "4a", 0.268, 0.2602, 0.4501], ["H", "4a", 0.3141, 0.308, 0.8067], ["H", "4a", 0.3486, 0.3592, 0.0524], ["H", "4a", 0.4312, 0.1765, 0.8153], ["H", "4a", 0.4519, 0.1768, 0.186], ["F", "4a", 0.0053, 0.1213, 0.8701], ["F", "4a", 0.0969, 0.1355, 0.046], ["F", "4a", 0.3954, 0.374, 0.4367], ["F", "4a", 0.4893, 0.38, 0.6171]], "relaxed_in": "r²SCAN+rVV10", "starting_structure": "a measured one from the Crystallography Open Database"}, "values": {"filled_shells": {"Nb 4d": {"electrons_per_atom": 2.3, "centre_eV": -5.19, "lower_mark_eV": -6.2, "upper_mark_eV": -3.1}, "C 2p": {"electrons_per_atom": 2.7, "centre_eV": -5.18, "lower_mark_eV": -9.6, "upper_mark_eV": -1.4}, "O 2p": {"electrons_per_atom": 4.8, "centre_eV": -2.97, "lower_mark_eV": -5.5, "upper_mark_eV": -2.1}, "N 2p": {"electrons_per_atom": 3.5, "centre_eV": -5.54, "lower_mark_eV": -10.5, "upper_mark_eV": -1.1}, "H 1s": {"electrons_per_atom": 0.6, "centre_eV": -6.34, "lower_mark_eV": -10.1, "upper_mark_eV": -3.7}, "F 2p": {"electrons_per_atom": 5.5, "centre_eV": -4.21, "lower_mark_eV": -5.7, "upper_mark_eV": -3.1}}, "shares_within_0.3_eV_of_the_valence_band_top_percent": {"C 2p": 67, "N 2p": 32, "the rest": 1}, "shares_within_0.3_eV_of_the_conduction_band_bottom_percent": {"C 2p": 56, "Nb 4d": 19, "N 2p": 16, "F 2p": 4, "O 2p": 2, "the rest": 4}, "shares_of_the_highest_filled_state_percent": {"C 2p": 65, "N 2p": 34, "the rest": 1}, "shares_of_the_lowest_empty_state_percent": {"C 2p": 54, "Nb 4d": 22, "N 2p": 14, "F 2p": 4, "O 2p": 2, "the rest": 4}}, "ground_state": {"method": "r²SCAN+rVV10", "program": "our DFT code", "energy_above_hull_meV_per_atom": 167, "magnetic_order": "none"}, "notes_on_the_results": {"notes": ["What a shell has below the lowest energy that is counted, as in the 2s bands of N, O and F, is left out, so its count can be short. That limit may run through a band here, so the marks and centres of N 2p and H 1s may depend on it.", "The remaining notes are on the crystal's structure and ground state.", "Its volume ends 6% smaller than in the measured structure from which it began. The calculation leaves out thermal and zero-point expansion."]}, "run_times": {"this_property": ["Our DFT code, r²SCAN+rVV10 single point with density of states (58 atoms, 147 k-points, 784-point k-mesh for the density of states): 6.9 min on 16 vCPUs (AMD EPYC)."]}}